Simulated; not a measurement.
{"material": "GaN with Y on 25% of the cation sites, stress-free", "wanted": "its permittivity, stiffness and piezoelectric constants", "series": ["GaN with 12 X on cation sites, in a cell of 48 formula units, stress-free: the element X changes", "GaN with n Y on cation sites, in a cell of 48 formula units, stress-free: the number n changes"], "method": "Plane-wave PAW DFT in our DFT code, at 0 K, in a neutral periodic cell of 48 formula units, Ga36Y12N48, with a smooth cutoff centred at 570 eV (510 in HSE06). Structures were searched with the learned potential PET-MAD, and relaxed on the forces of r²SCAN+rVV10. The cations are in one fixed quasi-random arrangement. The cell's a and c are relaxed, and it keeps its hexagonal shape. Values in r²SCAN, PBEsol, LDA and HSE06 are each relaxed again in that functional, on its own lattice. Gaps are between the last filled and the first empty level on four k-points that include Γ, after a search for lower electronic states. Optical permittivities and Born charges are by perturbation theory, on k-points that our DFT code refines. The ions' harmonic response, the stiffness and the Berry phases are by finite differences on a shifted 2×2×2 k-mesh, and in HSE06 on those four points.", "definitions": "Permittivities are relative and at fixed strain, stiffnesses are at fixed field, and piezoelectric constants are the proper ones. All are those of one domain, with no part from moving walls, hopping defects or a change of phase. Axis 3 is c, from a cation to the anion that it bonds along c, and the tensors are averaged about it. d33f = e33/C33 and e31f = e31 − e33·C13/C33 are a clamped film's, kt² = e33²/(e33² + ε₀·ε33·C33), and the sound speed is the longitudinal one at open circuit. The effective polar frequency is that at which one vibration with all the Born charges' strength would give the ions' part of the permittivity. The shifts are means along axis 3, for a field or a strain along it, and linearity is tested only there. Coordinations are Hoppe's effective ones.", "known_errors": ["Mean errors of r²SCAN+rVV10 against measurements at room temperature, with marks that were set beforehand: undoped wurtzites' stiffness, 5% on 15 values (mark 10%); undoped wurtzites' piezoelectric constants, 17% on 6 values (mark 20%); undoped wurtzites' static permittivity, 8% on 5 values (mark 15%); d33 in wurtzite alloys other than AlScN, 57% on 4 values (mark 30%), which misses; their gain in d33, 37% on 6 changes with doping (mark 50%); wurtzites' optical permittivity, 12% on 11 values (mark 10%) and 37% on 5 changes with doping (mark 50%), which misses.", "For GaN alone, the sizes were off by these amounts: static permittivity +0 to +1% (2 values); stiffness −2 to +5% (5 values); optical permittivity +1% (1 value).", "Most alloys' measured values are films' or resonators', and laboratories differ by up to about half, so that error may not all be the method's. Strained films, GaN's piezoelectric constants and hosts other than AlN, GaN and ZnO weren't checked against measurements.", "Against denser k-meshes, in three alloys, the semilocal permittivities, stiffnesses and e33 moved by 0.2% at most, and the shears' e by under 2%.", "In 8 polar cells VASP, along our DFT code's patterns of shifts, differed on average by 12.6% in the ions' part of ε33, 1.2% in e33 and 0.3% in C33.", "In 12 nitride alloys, the standard deviation between two or three quasi-random arrangements was 0 to 8% in e33, 1 to 12% in d33f and 0 to 5% in ε33."], "phases": {"wurtzite": {"static_permittivity_33": {"r²SCAN+rVV10": 13.75, "r²SCAN": 13.86, "PBEsol": 14.54, "LDA": 14.09, "HSE06": 13.42}, "static_permittivity_11": {"r²SCAN+rVV10": 11.14, "r²SCAN": 11.21, "PBEsol": 11.72, "LDA": 11.37, "HSE06": 10.71}, "optical_permittivity_33": {"r²SCAN+rVV10": 5.95, "r²SCAN": 5.93, "PBEsol": 6.52, "LDA": 6.37, "HSE06": 5.54}, "optical_permittivity_11": {"r²SCAN+rVV10": 5.9, "r²SCAN": 5.88, "PBEsol": 6.43, "LDA": 6.31, "HSE06": 5.48}, "e33_C_per_m2": {"r²SCAN+rVV10": 1.66, "r²SCAN": 1.59, "PBEsol": 1.68, "LDA": 1.76, "HSE06": 1.63}, "e31_C_per_m2": {"r²SCAN+rVV10": -0.66, "r²SCAN": -0.62, "PBEsol": -0.64, "LDA": -0.69, "HSE06": -0.62}, "e15_C_per_m2": {"r²SCAN+rVV10": -0.37, "r²SCAN": -0.33, "PBEsol": -0.34, "LDA": -0.37, "HSE06": -0.33}, "d33_pm_per_V": {"r²SCAN+rVV10": 11.4, "r²SCAN": 10.8, "PBEsol": 12.4, "LDA": 12.5, "HSE06": 10.9}, "d31_pm_per_V": {"r²SCAN+rVV10": -5.1, "r²SCAN": -4.8, "PBEsol": -5.4, "LDA": -5.5, "HSE06": -4.7}, "d15_pm_per_V": {"r²SCAN+rVV10": -5.3, "r²SCAN": -4.8, "PBEsol": -5.1, "LDA": -5.4, "HSE06": -4.5}, "d33f_pm_per_V": {"r²SCAN+rVV10": 6.67, "r²SCAN": 6.43, "PBEsol": 7.21, "LDA": 7.14, "HSE06": 6.57}, "e31f_C_per_m2": {"r²SCAN+rVV10": -1.43, "r²SCAN": -1.34, "PBEsol": -1.44, "LDA": -1.55, "HSE06": -1.37}, "thickness_coupling_kt2_percent": {"r²SCAN+rVV10": 8.3, "r²SCAN": 7.7, "PBEsol": 8.6, "LDA": 9.2, "HSE06": 8.3}, "C33_GPa": {"r²SCAN+rVV10": 248, "r²SCAN": 247, "PBEsol": 233, "LDA": 247, "HSE06": 248}, "C11_GPa": {"r²SCAN+rVV10": 260, "r²SCAN": 258, "PBEsol": 248, "LDA": 263, "HSE06": 266}, "C12_GPa": {"r²SCAN+rVV10": 132, "r²SCAN": 127, "PBEsol": 125, "LDA": 135, "HSE06": 129}, "C13_GPa": {"r²SCAN+rVV10": 116, "r²SCAN": 113, "PBEsol": 111, "LDA": 120, "HSE06": 114}, "C44_GPa": {"r²SCAN+rVV10": 69, "r²SCAN": 70, "PBEsol": 66, "LDA": 69, "HSE06": 74}, "sound_speed_along_c_km_per_s": {"r²SCAN+rVV10": 6.85, "r²SCAN": 6.82, "PBEsol": 6.64, "LDA": 6.77, "HSE06": 6.86}, "gap_eV": {"r²SCAN+rVV10": 2.25, "r²SCAN": 2.25, "PBEsol": 1.82, "LDA": 1.99, "HSE06": 3.08}, "lattice_constants_A": {"r²SCAN+rVV10": [3.341, 5.268], "r²SCAN": [3.348, 5.282], "PBEsol": [3.342, 5.268], "LDA": [3.312, 5.221], "HSE06": [3.348, 5.272]}, "what_explains_them_in_r²SCAN+rVV10": {"c_over_a": 1.577, "mean_u": 0.3863, "least_and_most_buckling_of_a_column_A": [0.27, 0.72], "volume_per_cation_site_A3": 25.46, "density_g_per_cm3": 5.774, "by_element": {"Ga": {"coordination": 4.0, "bond_A": 1.965, "bader_charge_e": 1.63, "born_charge_11_33_e": [2.69, 2.77], "shift_against_N_pm_per_MV_per_cm": 0.28, "shift_against_N_pm_per_percent_of_strain": 0.77}, "Y": {"coordination": 4.0, "bond_A": 2.227, "bader_charge_e": 1.99, "born_charge_11_33_e": [3.2, 3.48], "shift_against_N_pm_per_MV_per_cm": 0.58, "shift_against_N_pm_per_percent_of_strain": 2.75}, "N": {"coordination": 3.7, "bond_A": 1.998, "bader_charge_e": -1.72, "born_charge_11_33_e": [-2.82, -2.94]}}, "largest_shear_stress_that_the_held_shape_leaves_GPa": 1.1, "effective_polar_frequency_11_33_per_cm": [499, 427], "ions'_part_of_the_permittivity_33": {"linear": 7.8, "between fields of ±1 MV/cm": 7.81}, "with_the_ions_clamped": {"e33_C_per_m2": -0.82, "C33_GPa": 361}, "ions'_part_of_e33_C_per_m2": {"linear": 2.48, "between strains of ±0.5%": 2.48}}}}, "changes": {"from": "GaN, stress-free", "the wurtzite phase's static permittivity along c": {"r²SCAN+rVV10": 3.21, "r²SCAN": 3.23, "PBEsol": 3.35, "LDA": 3.39, "HSE06": 3.14, "methods_agree_on_the_sign": "yes"}, "the wurtzite phase's e33, in C/m²": {"r²SCAN+rVV10": 0.87, "r²SCAN": 0.86, "PBEsol": 0.93, "LDA": 0.95, "HSE06": 0.86, "methods_agree_on_the_sign": "yes"}, "the wurtzite phase's d33 with its plane clamped, in pm/V": {"r²SCAN+rVV10": 4.71, "r²SCAN": 4.61, "PBEsol": 5.25, "LDA": 5.16, "HSE06": 4.65, "methods_agree_on_the_sign": "yes"}, "the wurtzite phase's thickness coupling kt², in %": {"r²SCAN+rVV10": 6.7, "r²SCAN": 6.3, "PBEsol": 7.1, "LDA": 7.5, "HSE06": 6.7, "methods_agree_on_the_sign": "yes"}, "the wurtzite phase's C33, in GPa": {"r²SCAN+rVV10": -156, "r²SCAN": -152, "PBEsol": -149, "LDA": -162, "HSE06": -153, "methods_agree_on_the_sign": "yes"}}, "r²SCAN+rVV10_structure_of_the_wurtzite_phase": {"cell_A": [[10.022, 0.0, 0.0], [0.0, 11.572, 0.0], [0.0, 0.0, 10.537]], "fractional_positions": {"Ga": "0.0008 0.0070 0.9975; 0.1606 0.2524 0.0022; 0.9973 0.1624 0.2508; 0.1606 0.4114 0.2447; 0.9901 0.0021 0.5028; 0.1450 0.2552 0.5007; 0.9911 0.1707 0.7512; 0.1549 0.4163 0.7529; 0.9990 0.4979 0.9957; 0.0038 0.6739 0.2551; 0.1508 0.9218 0.2618; 0.9907 0.4973 0.5047; 0.1508 0.7541 0.5073; 0.9853 0.6623 0.7437; 0.1558 0.9206 0.7457; 0.3272 0.1774 0.2690; 0.5073 0.4063 0.2635; 0.5132 0.2464 0.4998; 0.3320 0.4961 0.0084; 0.5008 0.7481 0.9948; 0.5128 0.9236 0.2608; 0.5149 0.7499 0.5073; 0.5072 0.9108 0.7442; 0.8368 0.2465 0.9976; 0.6726 0.1584 0.2628; 0.6786 0.9953 0.5058; 0.8334 0.2495 0.5066; 0.6782 0.1622 0.7455; 0.8402 0.4172 0.7545; 0.6651 0.5034 0.9974; 0.8366 0.7459 0.9962; 0.8413 0.9204 0.2539; 0.6818 0.5025 0.5086; 0.8340 0.7505 0.5026; 0.6813 0.6723 0.7531; 0.8449 0.9139 0.7465", "Y": "0.1393 0.7536 0.9906; 0.3319 0.9990 0.0172; 0.5075 0.2599 0.0120; 0.3338 0.9929 0.4774; 0.3222 0.1623 0.7357; 0.5099 0.4169 0.7346; 0.3311 0.6741 0.2399; 0.3222 0.4917 0.4798; 0.3312 0.6718 0.7420; 0.6795 0.9906 0.9910; 0.8430 0.4115 0.2431; 0.6711 0.6736 0.2410", "N": "0.9999 0.0048 0.1876; 0.1595 0.2473 0.1918; 0.9922 0.1631 0.4385; 0.1307 0.4075 0.4270; 0.9968 0.0088 0.6879; 0.1368 0.2607 0.6849; 0.9989 0.1699 0.9393; 0.1639 0.4166 0.9431; 0.0224 0.5175 0.1792; 0.1514 0.7681 0.1995; 0.9950 0.6621 0.4429; 0.1365 0.9104 0.4437; 0.9979 0.5005 0.6909; 0.1378 0.7580 0.6964; 0.9711 0.6475 0.9250; 0.1545 0.9341 0.9285; 0.3308 0.0061 0.2387; 0.5031 0.2408 0.2238; 0.3260 0.1922 0.4572; 0.5256 0.4113 0.4533; 0.3329 0.9737 0.6910; 0.5188 0.2324 0.6837; 0.3226 0.1783 0.9473; 0.4983 0.4377 0.9419; 0.3364 0.4763 0.2062; 0.5008 0.7778 0.1770; 0.3315 0.6880 0.4631; 0.5300 0.9060 0.4426; 0.3123 0.4890 0.6869; 0.5263 0.7512 0.6899; 0.3348 0.6607 0.9673; 0.4977 0.9012 0.9259; 0.6730 0.0003 0.2040; 0.8317 0.2286 0.1843; 0.6751 0.1597 0.4482; 0.8324 0.4128 0.4539; 0.6770 0.9959 0.6958; 0.8330 0.2532 0.6922; 0.6826 0.1717 0.9284; 0.8327 0.4130 0.9481; 0.6518 0.4896 0.1825; 0.8554 0.7627 0.1819; 0.6733 0.6627 0.4509; 0.8361 0.9136 0.4413; 0.6951 0.5140 0.6941; 0.8357 0.7548 0.6870; 0.6693 0.6690 0.9468; 0.8628 0.9020 0.9306"}}, "run_times": ["one phase's search with PET-MAD, and its r²SCAN+rVV10 relaxations in our DFT code (96 atoms): 186 s on 4 vCPUs (AMD EPYC).", "one phase's search with PET-MAD, and its r²SCAN+rVV10 relaxations in our DFT code (96 atoms): 125 s on 8 vCPUs (AMD EPYC).", "r²SCAN+rVV10 relaxations and responses to fields and strains, for 1 phase, in our DFT code (96 atoms): 129 s on one H100.", "the phases relaxed again in r²SCAN, in our DFT code, with steps from PET-MAD (96 atoms): 53 s on 4 vCPUs (AMD EPYC).", "r²SCAN relaxations and responses to fields and strains, for 1 phase, in our DFT code (96 atoms): 93 s on one H200.", "the phases relaxed again in PBEsol, in our DFT code, with steps from PET-MAD (96 atoms): 42 s on 4 vCPUs (AMD EPYC).", "PBEsol relaxations and responses to fields and strains, for 1 phase, in our DFT code (96 atoms): 85 s on one H200.", "the phases relaxed again in LDA, in our DFT code, with steps from PET-MAD (96 atoms): 52 s on 4 vCPUs (AMD EPYC).", "LDA relaxations and responses to fields and strains, for 1 phase, in our DFT code (96 atoms): 61 s on one H200.", "HSE06 relaxations and responses to fields and strains, for 1 phase, in our DFT code (96 atoms): 263 s on one H200."]}